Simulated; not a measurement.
{"formula": "Sc6Mg5Sb", "space_group": "Cmmm", "property": "orbital make-up of the electronic states", "method": {"name": "r²SCAN, with Löwdin's projections of the states", "program": "our DFT code", "known_error": "In our tests on 61 crystals, our DFT code and VASP agreed within 0.05 eV on a centre and 1 point on a share nine times in ten, but another choice of orbitals often changes a share by 10 to 60% of itself, and typically moves a centre by 0.1 eV, or by 0.3 for an early metal's d and 0.7 for a metal's p."}, "notes": ["Our DFT code projects the states on free atoms' orbitals, made orthogonal by Löwdin's method, and our own script averages over energy, so counts and shares are approximate.", "A shell's centre is the mean energy of the middle 80% of its filled states, over all its element's atoms, and its marks are the means around their 10% and 90% points. Its count includes its share of the bonds, so a formally empty shell has one too.", "Energies are from the Fermi level, and states are counted down to −17 eV. A shell may have gaps between its marks, so its centre is a mean and needn't be a level. Weight in a distant band can pull a mark far out, and the centre too.", "Densities of states are of both spins, and are converged to about 5%, except beside narrow peaks and in dips. Those at the Fermi level are averaged over about 0.1 eV, so beside a steep edge they take in its tail.", "The rest of the states lies in shells that aren't named, such as most elements' outer s, or in no orbital, as between the atoms. Most metals' empty p shells aren't projected on, so their neighbours' counts and shares take in part of that weight.", "The d shell of Sc is wide enough to take in part of the neighbours' states, so its weight in the filled states and at the Fermi level can be too high.", "These states are calculated without spin–orbit coupling, which would split Sb 5p."], "caution": "The crystal's structure or ground state is in some doubt; see the notes after the results.", "structure": {"cell": {"a": 5.134, "b": 15.43, "c": 6.905}, "sites": [["Sc", "4k", 0, 0, 0.2538], ["Sc", "8n", 0, 0.3344, 0.2476], ["Mg", "2b", 0.5, 0, 0], ["Mg", "4i", 0, 0.1654, 0], ["Mg", "4j", 0, 0.1746, 0.5], ["Sb", "2c", 0.5, 0, 0.5]], "relaxed_in": "r²SCAN", "starting_structure": "a calculated one from the Alexandria database"}, "values": {"filled_shells": {"Sc 3d": {"electrons_per_atom": 2.1, "centre_eV": -1.1, "lower_mark_eV": -3.2, "upper_mark_eV": -0.2}, "Sb 5s": {"electrons_per_atom": 1.6, "centre_eV": -10.23, "lower_mark_eV": -10.4, "upper_mark_eV": -7.6}, "Sb 5p": {"electrons_per_atom": 4.1, "centre_eV": -3.54, "lower_mark_eV": -5.0, "upper_mark_eV": -1.7}}, "states_at_the_fermi_level_per_eV_per_atom": 0.77, "mean_states_per_eV_per_atom_in_ranges_from_the_fermi_level": {"−1.5 to 0 eV": 0.75, "−0.3 to 0 eV": 0.84, "0 to 0.3 eV": 0.63, "0 to 1.5 eV": 1.02}, "shares_at_the_fermi_level_percent": {"Sc 3d": 78, "Sb 5p": 1, "the rest": 21}, "states_at_the_fermi_level_per_eV_per_atom_of_its_element": {"Sc 3d": 1.2, "Sb 5s": 0.006, "Sb 5p": 0.12}}, "ground_state": {"method": "r²SCAN", "program": "our DFT code", "energy_above_hull_meV_per_atom": 44, "magnetic_order": "antiferromagnetic"}, "notes_on_the_results": {"notes": ["Within 1.5 eV of the Fermi level the density of states, per eV and atom and averaged over about 0.1 eV, is highest (1.66) at the upper end of that range. Within 1.5 eV of the Fermi level it is lowest (0.44) at +0.35 eV.", "The remaining notes are on the crystal's structure and ground state.", "DFT often gives a metal weak moments that the real one lacks, so this one's may not be real.", "In its magnetic order, a distortion strains the crystal by up to 1.4% and shifts atoms by up to 0.02 Å, which is averaged out in the structure that is given."]}, "run_times": {"this_property": ["Our DFT code, r²SCAN single point with density of states (24 atoms, 100 k-points, 630-point k-mesh for the density of states, spin-polarised): 9.3 min on 16 vCPUs (AMD EPYC)."]}}